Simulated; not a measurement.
{"material": "amorphous SiO₂/largely crystalline HfO₂ with an oxide layer of 50% Mg and 50% W", "family": "dipole layers between amorphous silica and largely crystalline hafnia", "design": {"dopant": "Mg", "codopant": "W", "share": 50}, "added_cations_1e14_per_cm2": {"Mg": 3.63, "W": 3.63}, "method": "Learned potentials made this structure. NEP89 quenched the two films, and PET-MAD relaxed them, and then, with every mass set to 25 u, melted the middle of the stack at 5000 K, held it at 3200 K for 4.5 ps, cooled it to 1400 K in 9 ps and then to 100 K, and relaxed it. r²SCAN at 500 eV (PAW, Γ point, dipole correction) then relaxed it for up to 12 steps, towards 0.12 eV/Å. Atoms tagged 0 stayed where the potentials put them, and those tagged 2 moved as one body. The undoped stacks' and crystalline oxides' values were calculated beforehand in the DFT code, with the same PAW files. A threshold shift is the vacuum step of a blank, which is the same stack with a layer of HfO₂, less this stack's.", "check_against_measurements": "This method missed its check: for six elements, differences between mean shifts were 0.32 V off, where 0.25 was allowed and predicting no change gives 0.44. That supports a large change's direction, and not its size. The other quantities are unchecked. No measured shift was compared for W.", "limits": "There is no silicon channel, gate metal or fixed charge, and the layer was put at the interface by hand. The potentials have no explicit long-range electrostatics. PET-MAD's energies favour large dipoles more than r²SCAN's do, so it probably exaggerates differences between layers. The slab's free faces can set its gap. The melt's height is fixed by an assumed volume for each oxide, which the added thickness mostly repeats.", "note": "This is one small glass. Its step scatters from glass to glass by 0.6 to 1.2 V, depending on the layer, so only the mean of many is a prediction. A state's shares are as the DFT code divides it among the atoms, and another division would give other shares.", "zero_of_the_shifts": "The blank only adds HfO₂ to HfO₂, which should shift nothing, yet its vacuum step lies 0.26 ± 0.05 V from that of the stack with no layer, for an unknown cause. So the zero of these shifts is unsure by about that much, and those from the blank were mostly more negative than the measured ones. This layer's mean shift is negative from the blank and positive from the stack with no layer, so the calculation doesn't show which way it moves a threshold.", "threshold_shift_of_all_cells_V": {"mean": -0.218, "standard_error": 0.084, "cells": 128, "mean_from_the_stack_with_no_layer": 0.047}, "r2SCAN": {"vacuum_step_hafnia_less_silica_eV": -1.296, "slab_gap_eV": 2.519, "highest_filled_state_shares": {"O": 0.94, "Si": 0.04, "Hf": 0.0, "Mg": 0.01, "W": 0.0}, "lowest_empty_state_shares": {"O": 0.38, "Si": 0.0, "Hf": 0.06, "Mg": 0.01, "W": 0.55}, "threshold_shift_V": -0.348, "largest_force_left_eV_per_angstrom": 0.539, "dopants": {"Mg": {"effective_coordination_number": 3.74, "oxygen_bond_angstrom": 2.033, "share_of_its_oxygens_on_Si": 0.35, "share_of_its_oxygens_on_Hf": 0.65}, "W": {"effective_coordination_number": 5.01, "oxygen_bond_angstrom": 1.866, "share_of_its_oxygens_on_Si": 0.19, "share_of_its_oxygens_on_Hf": 0.67}}, "Si_O_Si_bridges": 41, "oxygens_on_one_Si": 14, "O_O_bonds": 0}, "structure_from_the_learned_potentials": {"cell_angstrom": [10.5, 10.5, 29.0], "elements": "O O O O O O Si Si Si O O O Si O Si Si Si Si O O O O O Si O O O Si O O Si O O O Si O O O Si O O Si O O O O O Si Si O Si O O O O O Si O O Si O Si O Si Si Si O O Si O O O O Hf Hf O Hf Hf O O Hf O O O Hf O O O O O O O Hf O Hf O O O O O Hf Hf O O O Hf Hf Hf O Hf O Hf O O O Hf O Hf O O O O O Hf O O O O O Hf O O Hf O Hf O O O Hf O O Hf Hf O O O Mg O O W O O O O W Mg O W O Mg O O W O Mg O O O", "tags": "110011000000110100011000011101011011011011000001000010111000010101010111122221121222212121222121212221222112111121121212212111122212111111112212111111111111111111111111", "positions_angstrom": [[0.088, 6.621, 12.103], [3.856, 5.528, 10.568], [2.245, 6.961, 5.802], [9.739, 0.756, 5.016], [9.01, 1.49, 11.223], [7.46, 10.245, 9.861], [4.377, 3.445, 6.584], [8.325, 4.834, 6.364], [2.793, 5.748, 6.731], [3.972, 4.904, 5.951], [1.731, 2.239, 8.654], [9.006, 8.667, 5.343], [2.18, 1.997, 10.23], [4.005, 10.426, 12.911], [6.05, 4.673, 8.592], [5.287, 10.313, 11.935], [5.438, 9.182, 6.42], [8.047, 7.608, 6.141], [8.058, 1.578, 6.786], [0.959, 2.374, 11.251], [3.488, 8.123, 10.064], [2.16, 9.079, 7.553], [0.265, 2.458, 6.592], [9.608, 6.411, 8.375], [4.755, 3.789, 8.144], [6.074, 4.032, 10.12], [0.784, 7.562, 14.54], [8.05, 0.195, 11.372], [3.973, 8.956, 5.745], [6.346, 3.24, 15.058], [6.451, 1.424, 6.664], [3.509, 2.892, 10.582], [0.259, 5.241, 14.336], [10.213, 9.863, 7.223], [9.28, 5.775, 11.462], [9.533, 4.178, 11.559], [1.187, 9.284, 5.145], [5.651, 6.278, 8.945], [3.063, 4.702, 16.944], [9.506, 5.06, 7.477], [9.347, 6.108, 9.888], [1.03, 6.343, 13.387], [5.422, 9.258, 8.063], [1.712, 4.614, 7.202], [3.032, 2.526, 6.47], [6.487, 8.022, 6.014], [5.645, 2.652, 5.952], [4.119, 6.68, 9.434], [9.346, 2.083, 5.926], [3.34, 6.514, 8.043], [2.411, 8.58, 6.017], [6.914, 4.845, 7.211], [1.996, 8.783, 11.99], [8.411, 7.38, 7.749], [0.821, 9.246, 9.739], [5.546, 8.695, 12.022], [9.972, 2.632, 11.948], [0.404, 7.352, 8.146], [8.251, 6.157, 5.427], [1.647, 2.975, 7.225], [6.047, 0.08, 5.86], [2.297, 9.286, 10.48], [5.942, 1.275, 8.197], [4.591, 4.079, 10.933], [10.173, 9.781, 5.602], [5.992, 10.426, 9.122], [8.738, 3.546, 5.442], [4.984, 0.123, 10.362], [0.667, 8.96, 8.167], [4.942, 4.02, 12.505], [2.525, 0.399, 10.377], [5.634, 6.834, 19.635], [7.628, 6.745, 17.837], [2.081, 4.402, 22.452], [9.078, 4.396, 22.458], [0.33, 0.261, 22.16], [0.335, 6.986, 23.553], [5.869, 5.368, 18.244], [5.593, 9.268, 20.343], [7.333, 5.511, 22.173], [5.539, 10.428, 18.527], [7.333, 0.262, 22.167], [5.584, 5.842, 23.984], [0.314, 2.982, 21.969], [3.831, 1.733, 23.553], [5.492, 0.62, 16.696], [2.08, 0.593, 23.97], [1.872, 5.682, 16.428], [5.578, 3.03, 23.938], [2.132, 9.43, 20.321], [2.09, 8.286, 23.916], [3.849, 8.235, 21.965], [0.326, 1.734, 23.552], [0.226, 3.991, 18.447], [3.84, 6.988, 23.553], [7.367, 9.46, 18.35], [9.085, 8.283, 23.93], [9.164, 7.551, 15.828], [2.086, 5.846, 23.976], [2.073, 3.032, 23.919], [5.585, 9.647, 22.448], [9.227, 5.447, 18.577], [9.081, 0.588, 23.978], [3.834, 0.262, 22.158], [5.59, 8.284, 23.928], [3.814, 7.934, 12.985], [4.961, 2.404, 16.11], [5.584, 4.397, 22.461], [9.127, 6.884, 19.972], [7.377, 8.105, 19.817], [2.013, 3.869, 20.337], [5.403, 4.857, 14.208], [5.576, 0.587, 23.976], [9.05, 9.356, 20.394], [2.012, 6.942, 19.881], [7.329, 1.734, 23.56], [3.819, 9.087, 18.341], [9.08, 9.647, 22.451], [5.275, 3.344, 17.9], [9.088, 5.84, 23.982], [3.839, 2.983, 21.972], [7.6, 5.552, 14.634], [3.837, 5.51, 22.168], [2.214, 10.428, 18.481], [3.415, 8.8, 14.737], [3.83, 1.182, 19.106], [1.241, 1.551, 19.352], [9.072, 3.031, 23.936], [7.327, 2.98, 21.975], [2.083, 9.651, 22.445], [0.126, 6.911, 17.84], [0.331, 5.508, 22.167], [3.77, 7.82, 19.911], [9.239, 1.864, 19.581], [0.375, 8.097, 19.823], [9.2, 4.208, 20.378], [2.585, 6.281, 13.112], [3.942, 4.372, 15.59], [3.8, 3.145, 19.411], [5.57, 4.078, 20.255], [0.329, 8.233, 21.967], [7.337, 6.987, 23.56], [7.387, 2.943, 19.896], [7.339, 8.232, 21.97], [9.801, 2.57, 13.525], [8.774, 9.438, 12.141], [9.046, 0.022, 18.865], [2.739, 3.248, 17.582], [0.334, 9.613, 18.438], [2.788, 0.048, 14.675], [6.879, 8.282, 14.845], [7.616, 4.246, 18.362], [3.802, 5.453, 18.214], [5.767, 6.121, 16.346], [0.213, 6.425, 16.03], [0.172, 9.199, 12.738], [1.247, 0.055, 13.85], [7.399, 6.929, 15.79], [7.975, 6.332, 12.131], [9.121, 4.054, 14.51], [6.57, 1.303, 19.484], [2.279, 0.059, 16.438], [0.32, 2.966, 19.89], [6.695, 0.56, 12.26], [7.211, 7.958, 12.717], [5.226, 6.697, 13.564], [3.557, 1.689, 14.789], [9.536, 5.053, 16.42]]}, "structure_after_r2SCAN": {"cell_angstrom": [10.5, 10.5, 29.0], "elements": "O O O O O O Si Si Si O O O Si O Si Si Si Si O O O O O Si O O O Si O O Si O O O Si O O O Si O O Si O O O O O Si Si O Si O O O O O Si O O Si O Si O Si Si Si O O Si O O O O Hf Hf O Hf Hf O O Hf O O O Hf O O O O O O O Hf O Hf O O O O O Hf Hf O O O Hf Hf Hf O Hf O Hf O O O Hf O Hf O O O O O Hf O O O O O Hf O O Hf O Hf O O O Hf O O Hf Hf O O O Mg O O W O O O O W Mg O W O Mg O O W O Mg O O O", "tags": "110011000000110100011000011101011011011011000001000010111000010101010111122221121222212121222121212221222112111121121212212111122212111111112212111111111111111111111111", "positions_angstrom": [[0.055, 6.407, 12.046], [4.029, 5.563, 10.624], [2.245, 6.961, 5.802], [9.739, 0.756, 5.016], [9.159, 1.3, 10.999], [7.521, 10.14, 9.741], [4.377, 3.445, 6.584], [8.325, 4.834, 6.364], [2.793, 5.748, 6.731], [3.972, 4.904, 5.951], [1.731, 2.239, 8.654], [9.006, 8.667, 5.343], [2.262, 1.98, 10.195], [4.186, 10.604, 12.815], [6.05, 4.673, 8.592], [5.428, 10.218, 11.883], [5.438, 9.182, 6.42], [8.047, 7.608, 6.141], [8.058, 1.578, 6.786], [1.055, 2.303, 11.228], [3.577, 8.08, 10.068], [2.16, 9.079, 7.553], [0.265, 2.458, 6.592], [9.608, 6.411, 8.375], [4.755, 3.789, 8.144], [6.144, 4.014, 10.087], [1.027, 7.052, 14.519], [8.17, 0.039, 11.231], [3.973, 8.956, 5.745], [6.916, 2.966, 14.783], [6.451, 1.424, 6.664], [3.565, 2.915, 10.549], [0.401, 4.794, 14.082], [10.213, 9.863, 7.223], [9.248, 5.579, 11.406], [9.53, 3.983, 11.382], [1.187, 9.284, 5.145], [5.693, 6.283, 8.894], [3.451, 4.214, 16.732], [9.506, 5.06, 7.477], [9.297, 6.071, 9.87], [1.083, 6.0, 13.21], [5.422, 9.258, 8.063], [1.712, 4.614, 7.202], [3.032, 2.526, 6.47], [6.487, 8.022, 6.014], [5.645, 2.652, 5.952], [4.184, 6.657, 9.393], [9.346, 2.083, 5.926], [3.34, 6.514, 8.043], [2.411, 8.58, 6.017], [6.914, 4.845, 7.211], [2.095, 8.72, 11.916], [8.411, 7.38, 7.749], [0.872, 9.249, 9.738], [5.615, 8.596, 11.978], [10.014, 2.467, 11.806], [0.404, 7.352, 8.146], [8.251, 6.157, 5.427], [1.647, 2.975, 7.225], [6.047, 0.08, 5.86], [2.378, 9.277, 10.428], [5.942, 1.275, 8.197], [4.7, 4.033, 10.95], [10.173, 9.781, 5.602], [6.04, 10.404, 9.08], [8.738, 3.546, 5.442], [5.074, 0.073, 10.343], [0.667, 8.96, 8.167], [5.134, 3.893, 12.487], [2.627, 0.38, 10.312], [6.062, 5.868, 19.509], [8.018, 5.794, 17.794], [2.48, 3.444, 22.059], [9.477, 3.438, 22.065], [0.728, -0.697, 21.767], [0.733, 6.028, 23.16], [6.275, 4.597, 17.961], [6.073, 8.437, 19.874], [7.731, 4.553, 21.78], [5.923, 9.541, 17.973], [7.731, -0.696, 21.774], [5.982, 4.884, 23.591], [0.712, 2.025, 21.576], [4.229, 0.775, 23.16], [5.941, 0.033, 16.246], [2.478, -0.365, 23.577], [2.234, 5.086, 16.099], [5.977, 2.072, 23.544], [2.561, 8.498, 19.936], [2.488, 7.328, 23.523], [4.247, 7.277, 21.572], [0.724, 0.776, 23.159], [0.559, 3.019, 18.055], [4.238, 6.03, 23.16], [7.598, 8.262, 17.608], [9.484, 7.325, 23.537], [9.528, 7.023, 15.976], [2.484, 4.888, 23.583], [2.472, 2.074, 23.526], [5.984, 8.69, 22.056], [9.612, 4.541, 18.332], [9.48, -0.37, 23.585], [4.233, -0.696, 21.765], [5.988, 7.326, 23.535], [3.902, 7.478, 12.624], [5.525, 1.865, 15.706], [5.983, 3.439, 22.068], [9.551, 5.948, 19.78], [7.767, 7.146, 19.459], [2.39, 3.021, 19.994], [5.844, 4.715, 14.143], [5.975, -0.371, 23.583], [9.347, 8.462, 19.932], [2.392, 6.032, 19.608], [7.727, 0.776, 23.167], [4.225, 8.202, 17.91], [9.479, 8.689, 22.058], [5.59, 2.629, 17.537], [9.486, 4.882, 23.589], [4.237, 2.025, 21.579], [7.882, 5.417, 14.681], [4.235, 4.552, 21.775], [2.613, 9.526, 18.122], [3.586, 8.547, 14.24], [4.353, 0.3, 18.683], [1.823, 0.722, 18.97], [9.471, 2.073, 23.543], [7.725, 2.023, 21.582], [2.482, 8.694, 22.052], [0.532, 6.001, 17.717], [0.73, 4.55, 21.774], [4.146, 6.855, 19.466], [9.758, 0.89, 19.329], [0.762, 7.195, 19.455], [9.567, 3.242, 20.008], [2.602, 5.941, 12.794], [4.481, 3.972, 15.466], [4.156, 2.234, 19.068], [5.98, 3.05, 19.879], [0.727, 7.275, 21.574], [7.736, 6.03, 23.166], [7.822, 1.961, 19.486], [7.737, 7.274, 21.577], [9.796, 2.275, 13.354], [8.9, 9.286, 11.975], [9.321, -0.847, 18.419], [3.097, 2.8, 17.408], [0.731, 8.764, 18.087], [3.016, -0.188, 14.4], [7.305, 8.096, 14.741], [7.991, 3.306, 18.018], [4.234, 5.035, 17.933], [6.076, 5.938, 16.293], [0.505, 5.77, 15.838], [0.281, 9.3, 12.533], [1.389, -0.018, 13.753], [7.69, 6.812, 15.873], [7.922, 6.048, 12.116], [8.971, 3.549, 14.509], [7.366, 0.244, 18.712], [2.627, -0.503, 16.173], [0.752, 2.036, 19.509], [6.866, 0.419, 12.183], [7.236, 7.73, 12.718], [5.38, 6.485, 13.454], [3.779, 1.424, 14.856], [9.854, 4.369, 16.18]]}, "run_times": ["melt and quench of 2 cells with the learned potential PET-MAD, 64 runs (168 atoms): 2,163 to 6,279 s each on 4 vCPUs (AMD EPYC, Intel Xeon).", "r²SCAN relaxation, 128 runs (168 atoms): 108 to 1,215 s each on 16 vCPUs (AMD EPYC, Intel Xeon).", "HSE06 single point, 4 runs (168 atoms): 489 to 774 s each on 16 vCPUs (AMD EPYC)."]}